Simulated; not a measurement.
{"title": "Electromigration barriers: the Ru vacancy on Ru2Al3(112)", "crystal": {"formula": "Ru2Al3", "structure": "Os2Al3 type", "space group": "I4/mmm (139)", "r²SCAN conventional cell's edges in Å, and its angles": [3.077, 3.077, 14.286, 90.0, 90.0, 90.0]}, "face": "An ideal cut, bare and relaxed, with no search for a reconstruction or segregation. It has Al and Ru outermost. Of this plane's 5 ideal cuts it's the lowest in r²SCAN, at the exact composition. Those cuts are all between whole layers. A face with only part of its top layer wasn't among them, and can be lower.", "method": "Plane-wave PAW DFT, in a periodic slab of 92 atoms, 8.9 Å thick, with its lowest layers held, about 15 Å of vacuum and a dipole correction, at the perfect crystal's lattice at 0 K, with no spin–orbit coupling or zero-point energy. The learned potential PET-MAD proposed the starting structures, and gives none of the values. Structures and vibrations are r²SCAN's, without spin, with 0.25 eV of Gaussian smearing and k-points about 0.21 Å⁻¹ apart. Energies are single points on an interpolated mesh that is twice as fine, extrapolated from 0.15 eV of smearing to none, each with a search for lower electronic and magnetic states at 0.27 Å⁻¹. PBEsol and RPBE take those structures, scaled to their own volumes of the crystal. The smooth cutoff's middle is 450 eV in r²SCAN and 360 eV in the others.", "lab_check": "This method missed its lab check. The main method differed from 11 measured barriers of a metal's own adatom, on faces of Al, Cu, Ir, Rh and W, by 22% on average (9 too high), and gave no value for 1 more. Our limit for passing is 20%. Vacancies, formation energies and compounds' faces are unchecked.", "our_tests": "In r²SCAN, on pure metals, larger slabs moved 47 defects' easiest barriers on average by 5% of their mean size (0.29 eV at most, and 8 by over 10%), their formation energies by 10% (0.22 eV, and 22), and 39 activation energies by 4% (0.28 eV, and 7). Denser k-points moved barriers and activation energies by under 1% on average, and δD's prefactor by up to twofold. Compounds' faces weren't tested so. A search can miss a lower form or route. ", "about": "As this defect travels it carries 1 Ru atom the other way. A migration barrier is the highest saddle of the lowest route found on which the defect advances without end, over the lowest form that has the same atoms, which needn't lie on that route. How much it carries depends on its number too, so the activation energy adds its formation energy, with atoms taken from or given to the bulk. That is an effective energy at 300 °C, with the chemical potentials that the bulk's single defects set at the exact composition. δD is its number per area in equilibrium, with its vibrations' entropy, times its diffusion coefficient and an atom's volume, on a terrace with no steps or thermal expansion. Neither δD nor the activation energy is given where it forms for under 0.15 eV in this slab, since a face with so cheap a defect wouldn't stay as it was cut. Rates are from classical harmonic transition-state theory, with the forms in equilibrium with each other, and are poor for barriers under about 0.15 eV. All methods use r²SCAN's vibrations of all the free atoms, in which any mode under 0.9 THz counts as that, but for a saddle's unstable one. Diffusion is that of a walk on the listed hops. A hop with no prefactor of its own takes that of r²SCAN's limiting one, and a form with no vibrations of its own takes the entropy of r²SCAN's lowest. The walk's count of parallel paths can be threefold off. The temperatures stand for a working chip, an accelerated test and the hottest step in making its wiring, at zero pressure. The current's force isn't calculated here. Lengths are in Å, volumes in Å³, charges in e and moments in μB. Bader charges are rough, and are left out where the program found their basins unstable.", "search": {"about": "The potential tried hops of near atoms of either element into an empty site, and of two in a chain where one alone fell back. The defect had to stay within about 5 Å across, with at most three further misplaced atoms or empty sites, and no deeper than 1.6 Å. That width left out its displaced neighbours. A second search, from another seed, went on from the first. It sought no saddle over 7 eV. r²SCAN screened the likely hops by single points, and refined the lowest routes by climbing-image elastic bands.", "on the potential": {"forms": 20, "elastic bands": 70}, "in r²SCAN": {"single points": 25, "relaxations": 5, "elastic bands": 6}}, "effective formation energy of its lowest form, eV": {"r²SCAN": -0.1, "RPBE": -0.01}, "supercell": [[8.7033, -7.467, 0.0], [8.7033, 7.467, 0.0], [0.0, 0.0, 24.0]], "top layers of the clean face, in r²SCAN": {"Al": {"mean Bader charge": 1.48}, "Ru": {"mean Bader charge": -2.79}}, "forms, with energies over each method's lowest": [{"form": 1, "energy, eV": {"r²SCAN": 0.0, "PBEsol": 0.0, "RPBE": 0.0}, "in r²SCAN": {"parts": [{"part": "Ru vacancy", "site's depth under the top": 0.3, "neighbours": {"Al": "1 at 2.38, 2 at 2.61, 1 at 2.66, 2 at 2.98, 1 at 3.02", "Ru": "2 at 3.01"}, "neighbours in the perfect cell": {"Al": "1 at 2.46, 2 at 2.55, 1 at 2.61, 2 at 2.63, 1 at 2.82", "Ru": "2 at 3.06"}, "neighbours' mean Bader charges": {"Al": 1.44, "Ru": -3.22}}], "structure": {"elements, in order": "Al24Ru16Al32Ru19", "positions": [[8.7033, -0.1135, 6.5], [8.7033, -4.9309, 7.3071], [8.7033, -2.2813, 8.1142], [10.8791, -0.7475, 8.5814], [10.8791, -5.565, 9.3885], [10.8791, -2.9154, 10.1956], [13.0549, -0.1135, 6.5], [4.3516, 2.5361, 7.3071], [13.0549, -2.2813, 8.1142], [15.2308, -0.7475, 8.5814], [6.5275, 1.902, 9.3885], [6.5275, 4.5516, 10.1956], [8.7033, 7.3535, 6.5], [8.7033, 2.5361, 7.3071], [8.7033, 5.1857, 8.1142], [2.1758, -0.7475, 8.5814], [10.8791, 1.902, 9.3885], [10.8791, 4.5516, 10.1956], [4.3516, -0.1135, 6.5], [13.0549, 2.5361, 7.3071], [4.3516, -2.2813, 8.1142], [6.5275, -0.7475, 8.5814], [6.5275, -5.565, 9.3885], [6.5275, -2.9154, 10.1956], [2.1758, 1.09, 6.8666], [10.8791, -3.4849, 7.7476], [8.7033, -7.011, 8.948], [8.7033, -4.1189, 9.829], [6.5275, 1.09, 6.8666], [6.5275, 3.9821, 7.7476], [4.3516, 0.456, 8.948], [4.3516, 3.3481, 9.829], [10.8791, 1.09, 6.8666], [10.8791, 3.9821, 7.7476], [8.7033, 0.456, 8.948], [8.7033, 3.3481, 9.829], [15.2308, 1.09, 6.8666], [6.5275, -3.4849, 7.7476], [13.0549, 0.456, 8.948], [13.0549, 3.3481, 9.829], [8.7076, -1.3798, 10.6603], [8.7043, -6.193, 11.4789], [8.7245, -3.5317, 12.2538], [10.8794, -2.0302, 12.8179], [2.1759, 0.5966, 13.48], [10.8795, -4.3748, 14.4926], [8.6507, -2.7446, 14.8081], [8.6701, -7.4426, 15.3794], [13.0506, -1.3798, 10.6603], [4.3509, 1.274, 11.4788], [13.0342, -3.5317, 12.254], [6.5178, 5.4066, 12.7351], [6.4865, 0.6362, 13.4907], [6.5657, 3.251, 14.506], [13.1077, -2.7445, 14.8082], [4.3849, 0.0243, 15.3795], [8.703, 6.0781, 10.6376], [8.7081, 1.2825, 11.4784], [8.699, 3.9467, 12.2587], [10.8793, 5.4056, 12.7352], [10.8793, 0.6842, 13.4934], [10.8794, 3.2648, 14.5135], [8.7304, 4.7327, 14.8599], [8.3766, 0.1649, 15.3877], [4.352, -1.389, 10.6376], [13.0502, 1.2825, 11.4785], [4.3562, -3.5204, 12.2586], [6.5374, -2.0605, 12.7351], [15.2723, 0.6363, 13.4907], [6.4895, -4.216, 14.5064], [4.3249, -2.7343, 14.8599], [13.3826, 0.1653, 15.3879], [10.8792, -0.1856, 11.029], [10.8793, -4.7443, 11.9198], [8.7203, -0.8306, 13.1097], [8.6971, -5.363, 13.9935], [15.2269, -0.1854, 11.0102], [6.5213, 2.7374, 11.9192], [13.0381, -0.8305, 13.1098], [4.3583, 2.1037, 13.9933], [15.2477, -1.4575, 15.1182], [2.1759, -0.1842, 11.0016], [10.8792, 2.7506, 11.9015], [8.704, 6.625, 13.0458], [8.7214, 2.1055, 13.9722], [2.1759, -1.4054, 15.1136], [6.5314, -0.1854, 11.0102], [6.534, -4.7296, 11.9192], [4.3513, -0.842, 13.0459], [13.0373, 2.1056, 13.9722], [6.5109, -1.4576, 15.1184]]}}}, {"form": 2, "energy, eV": {"r²SCAN": 1.22, "PBEsol": 1.25, "RPBE": 1.07}, "in r²SCAN": {"parts": [{"part": "Ru vacancy", "site's depth under the top": 1.4}]}}, {"form": 3, "energy, eV": {"r²SCAN": 1.32, "PBEsol": 1.27, "RPBE": 1.22}, "in r²SCAN": {"parts": [{"part": "Ru vacancy", "site's depth under the top": 0.3}, {"part": "Ru vacancy", "site's depth under the top": 0.3}, {"part": "Ru on Al's site", "site's depth under the top": 0.5}, {"part": "Al adatom", "height over the top": 0.73, "straight beneath": "Al, 8.8 down", "neighbours": {"Ru": "2 at 2.41", "Al": "2 at 2.70, 1 at 3.08"}}], "the parts' distances from each other, from an antisite's lattice site": [4.35, 2.55, 3.96, 2.55, 3.96, 2.22]}}, {"form": 4, "energy, eV": {"r²SCAN": 2.07, "PBEsol": 2.0, "RPBE": 1.89}, "in r²SCAN": {"parts": [{"part": "Ru vacancy", "site's depth under the top": 1.4}, {"part": "Ru vacancy", "site's depth under the top": 0.3}, {"part": "Ru on Al's site", "site's depth under the top": 0.9, "moment": 0.53}, {"part": "Al adatom", "height over the top": 0.46, "straight beneath": "Ru, 9.0 down", "neighbours": {"Ru": "1 at 2.48, 1 at 2.62, 1 at 2.77", "Al": "1 at 2.62, 1 at 2.72, 1 at 2.89"}}], "the parts' distances from each other, from an antisite's lattice site": [4.64, 2.53, 3.02, 2.82, 4.71, 2.33]}}, {"form": 5, "energy, eV": {"r²SCAN": 3.13, "PBEsol": 3.17, "RPBE": 2.71}, "in r²SCAN": {"parts": [{"part": "Ru vacancy", "site's depth under the top": 0.3}, {"part": "Ru vacancy", "site's depth under the top": 1.4}, {"part": "Ru adatom", "height over the top": 0.48, "straight beneath": "Ru, 9.0 down", "neighbours": {"Al": "1 at 2.44, 3 at 2.47", "Ru": "1 at 2.89"}}], "the parts' distances from each other": [4.3, 2.86, 3.0]}}], "hops, with energies likewise": [{"hop": 1, "from form": 1, "to form": 3, "moves": ["Ru goes 2.54 Å, from Ru's site to Al's site", "Al goes 2.24 Å, from Al's site to off the sites"], "saddle, eV": {"r²SCAN": 2.21, "PBEsol": 2.14, "RPBE": 2.02}, "r²SCAN Vineyard prefactor from form 1, THz": 15.0}, {"hop": 2, "from form": 1, "to form": 4, "moves": ["Ru goes 2.36 Å, from Ru's site to Al's site", "Al goes 2.17 Å, from Al's site to off the sites"], "saddle, eV": {"r²SCAN": 2.34, "PBEsol": 2.3, "RPBE": 2.17}}, {"hop": 3, "from form": 2, "to form": 4, "moves": ["Ru goes 2.83 Å, from Ru's site to Al's site", "Al goes 2.48 Å, from Al's site to off the sites"], "saddle, eV": {"r²SCAN": 2.98, "PBEsol": 2.92, "RPBE": 2.67}}, {"hop": 4, "from form": 2, "to form": 5, "moves": ["Ru goes 2.85 Å, from Ru's site to off the sites"], "saddle, eV": {"r²SCAN": 3.24, "PBEsol": 3.29, "RPBE": 2.86}}, {"hop": 5, "from form": 5, "to form": 1, "moves": ["Ru goes 3.0 Å, from off the sites to Ru's site"], "saddle, eV": {"r²SCAN": 3.81, "PBEsol": 3.88, "RPBE": 3.46}, "r²SCAN Vineyard prefactor from form 1, THz": 56.0}], "directions": {"along [-110]": {"the hops in one period of r²SCAN's route, each in some orientation and sense": [1, 1], "limiting hop": {"r²SCAN": 1, "PBEsol": 1, "RPBE": 1}, "migration barrier, eV": {"r²SCAN": 2.21, "PBEsol": 2.14, "RPBE": 2.02, "spread": "0.20 eV, or 9% of their mean size"}, "rates": {"r²SCAN unstable mode, i THz": 2.9, "r²SCAN Vineyard prefactor from form 1, in the fixed cell, THz": 15.0, "log10 of the passages over one such saddle each way, per second, over the number of defects in the lowest form": {"100 °C": {"r²SCAN": -16.7, "PBEsol": -15.8, "RPBE": -14.0, "spread": 2.7}, "300 °C": {"r²SCAN": -6.3, "PBEsol": -5.7, "RPBE": -4.5, "spread": 1.8}, "400 °C": {"r²SCAN": -3.4, "PBEsol": -2.9, "RPBE": -1.9, "spread": 1.5}}}, "log10 of the defect's own diffusion coefficient at 300 °C, in cm²/s": {"r²SCAN": -21.3, "PBEsol": -20.7, "RPBE": -19.6}, "limiting saddle, in r²SCAN": {"moving atoms": [{"element": "Ru", "off the straight line": 0.16, "neighbours": {"Al": "1 at 2.39, 1 at 2.47, 1 at 2.49, 1 at 2.55, 1 at 2.90", "Ru": "1 at 2.56"}, "Bader charge": -2.04, "moment": 0.69}, {"element": "Al", "neighbours": {"Ru": "1 at 2.39, 1 at 2.41", "Al": "2 at 2.71"}, "Bader charge": 1.13}], "structure": {"elements, in order": "Al24Ru16Al32Ru19", "positions": [[8.7033, -0.1135, 6.5], [8.7033, -4.9309, 7.3071], [8.7033, -2.2813, 8.1142], [10.8791, -0.7475, 8.5814], [10.8791, -5.565, 9.3885], [10.8791, -2.9154, 10.1956], [13.0549, -0.1135, 6.5], [4.3516, 2.5361, 7.3071], [13.0549, -2.2813, 8.1142], [15.2308, -0.7475, 8.5814], [6.5275, 1.902, 9.3885], [6.5275, 4.5516, 10.1956], [8.7033, 7.3535, 6.5], [8.7033, 2.5361, 7.3071], [8.7033, 5.1857, 8.1142], [2.1758, -0.7475, 8.5814], [10.8791, 1.902, 9.3885], [10.8791, 4.5516, 10.1956], [4.3516, -0.1135, 6.5], [13.0549, 2.5361, 7.3071], [4.3516, -2.2813, 8.1142], [6.5275, -0.7475, 8.5814], [6.5275, -5.565, 9.3885], [6.5275, -2.9154, 10.1956], [2.1758, 1.09, 6.8666], [10.8791, -3.4849, 7.7476], [8.7033, -7.011, 8.948], [8.7033, -4.1189, 9.829], [6.5275, 1.09, 6.8666], [6.5275, 3.9821, 7.7476], [4.3516, 0.456, 8.948], [4.3516, 3.3481, 9.829], [10.8791, 1.09, 6.8666], [10.8791, 3.9821, 7.7476], [8.7033, 0.456, 8.948], [8.7033, 3.3481, 9.829], [15.2308, 1.09, 6.8666], [6.5275, -3.4849, 7.7476], [13.0549, 0.456, 8.948], [13.0549, 3.3481, 9.829], [8.7082, -1.3866, 10.647], [8.705, -6.1745, 11.4727], [8.7337, -3.5201, 12.2469], [10.8939, -2.0107, 12.7826], [2.2101, 0.5669, 13.4629], [10.8709, -4.3898, 14.4416], [8.6291, -2.7493, 14.7991], [9.0241, -7.2953, 15.3971], [13.043, -1.4048, 10.6552], [4.3531, 1.2676, 11.433], [13.0729, -3.4976, 12.4485], [6.5968, 5.4229, 12.7416], [6.5127, 0.5637, 13.4662], [6.5987, 3.0922, 14.4662], [13.0758, -4.1542, 15.9961], [4.276, -0.1041, 15.4122], [8.6993, 6.0786, 10.6568], [8.7073, 1.2669, 11.4634], [8.709, 3.9128, 12.2686], [10.8683, 5.3967, 12.7124], [10.8738, 0.6701, 13.4729], [10.8283, 3.2877, 14.4918], [8.569, 4.799, 14.8591], [8.3997, 0.1135, 15.3792], [4.3495, -1.3981, 10.6324], [13.045, 1.2919, 11.4431], [4.3512, -3.5204, 12.2622], [6.5366, -2.0895, 12.7305], [15.2804, 0.7063, 13.4493], [6.4816, -4.2373, 14.5259], [4.3217, -2.7883, 14.8703], [13.3223, 0.1076, 15.3804], [10.8754, -0.1798, 11.0053], [10.92, -4.7302, 11.9467], [8.7277, -0.8576, 13.0926], [8.6864, -5.3442, 13.9918], [15.2204, -0.186, 11.0228], [6.5095, 2.7077, 11.924], [13.0513, -0.7889, 13.0801], [4.3658, 1.9642, 13.9942], [14.0625, -2.28, 14.8933], [2.1712, -0.1774, 11.0006], [10.8806, 2.7456, 11.9017], [8.6996, 6.6669, 13.0863], [8.735, 2.049, 13.9514], [2.1319, -1.4999, 15.1022], [6.5314, -0.1977, 11.0049], [6.5317, -4.7155, 11.9046], [4.3493, -0.8852, 13.0448], [13.0409, 2.0713, 13.9585], [6.4986, -1.4675, 15.1157]]}}}, "across [-110]": {"the hops in one period of r²SCAN's route, each in some orientation and sense": [5, 2, 3, 4], "limiting hop": {"r²SCAN": 5, "PBEsol": 5, "RPBE": 5}, "migration barrier, eV": {"r²SCAN": 3.81, "PBEsol": 3.88, "RPBE": 3.46, "spread": "0.43 eV, or 11% of their mean size"}, "rates": {"r²SCAN unstable mode, i THz": 2.6, "r²SCAN Vineyard prefactor from form 1, in the fixed cell, THz": 56.0, "log10 of the passages over one such saddle each way, per second, over the number of defects in the lowest form": {"100 °C": {"r²SCAN": -37.6, "PBEsol": -38.7, "RPBE": -32.9, "spread": 5.8}, "300 °C": {"r²SCAN": -19.7, "PBEsol": -20.4, "RPBE": -16.7, "spread": 3.7}, "400 °C": {"r²SCAN": -14.7, "PBEsol": -15.3, "RPBE": -12.1, "spread": 3.2}}}, "log10 of the defect's own diffusion coefficient at 300 °C, in cm²/s": {"r²SCAN": -33.7, "PBEsol": -34.4, "RPBE": -30.6}, "limiting saddle, in r²SCAN": {"moving atoms": [{"element": "Ru", "off the straight line": 0.05, "neighbours": {"Al": "2 at 2.32, 1 at 2.36"}, "moment": 1.05}], "structure": {"elements, in order": "Al24Ru16Al32Ru19", "positions": [[8.7033, -0.1135, 6.5], [8.7033, -4.9309, 7.3071], [8.7033, -2.2813, 8.1142], [10.8791, -0.7475, 8.5814], [10.8791, -5.565, 9.3885], [10.8791, -2.9154, 10.1956], [13.0549, -0.1135, 6.5], [4.3516, 2.5361, 7.3071], [13.0549, -2.2813, 8.1142], [15.2308, -0.7475, 8.5814], [6.5275, 1.902, 9.3885], [6.5275, 4.5516, 10.1956], [8.7033, 7.3535, 6.5], [8.7033, 2.5361, 7.3071], [8.7033, 5.1857, 8.1142], [2.1758, -0.7475, 8.5814], [10.8791, 1.902, 9.3885], [10.8791, 4.5516, 10.1956], [4.3516, -0.1135, 6.5], [13.0549, 2.5361, 7.3071], [4.3516, -2.2813, 8.1142], [6.5275, -0.7475, 8.5814], [6.5275, -5.565, 9.3885], [6.5275, -2.9154, 10.1956], [2.1758, 1.09, 6.8666], [10.8791, -3.4849, 7.7476], [8.7033, -7.011, 8.948], [8.7033, -4.1189, 9.829], [6.5275, 1.09, 6.8666], [6.5275, 3.9821, 7.7476], [4.3516, 0.456, 8.948], [4.3516, 3.3481, 9.829], [10.8791, 1.09, 6.8666], [10.8791, 3.9821, 7.7476], [8.7033, 0.456, 8.948], [8.7033, 3.3481, 9.829], [15.2308, 1.09, 6.8666], [6.5275, -3.4849, 7.7476], [13.0549, 0.456, 8.948], [13.0549, 3.3481, 9.829], [8.7062, -1.3773, 10.6672], [8.6977, -6.1827, 11.4798], [8.7226, -3.5261, 12.2431], [10.891, -2.0747, 12.8081], [2.2051, 0.6389, 13.4744], [10.8986, -4.3883, 14.5221], [8.6635, -2.7642, 14.8125], [8.6947, -7.3385, 15.4024], [13.062, -1.3839, 10.6295], [4.3544, 1.2841, 11.4876], [13.0662, -3.5164, 12.2447], [6.5719, 5.4127, 12.7405], [6.4591, 0.6099, 13.4572], [6.6774, 3.281, 14.444], [13.1355, -2.7793, 14.8069], [4.4239, 0.0665, 15.369], [8.7013, 6.0668, 10.6616], [8.7052, 1.2736, 11.4324], [8.7065, 3.8828, 12.3553], [10.8488, 5.5043, 12.6685], [11.0163, 0.5493, 13.3659], [10.9484, 3.6272, 14.3954], [8.6995, 4.9434, 15.0681], [8.3456, 0.0494, 15.5063], [4.3545, -1.38, 10.6312], [13.0798, 1.2782, 11.4834], [4.3502, -3.4854, 12.2792], [6.5493, -2.0465, 12.7201], [15.217, 0.6685, 13.5221], [6.4884, -4.1954, 14.5038], [4.4056, -2.6646, 14.9241], [13.0642, 0.1123, 15.3506], [10.8843, -0.1872, 11.0106], [10.8905, -4.7258, 11.9311], [8.7415, -0.7988, 13.1353], [8.6938, -5.331, 13.9883], [15.2364, -0.1807, 11.0148], [6.5493, 2.7288, 11.9282], [13.0828, -0.8815, 13.0634], [4.4235, 2.1454, 14.0037], [15.1785, -1.3757, 15.1235], [2.1708, -0.158, 10.9901], [10.8715, 2.7403, 11.966], [8.6954, 6.6702, 13.0789], [10.0709, 1.6245, 15.1916], [2.2087, -1.3588, 15.0884], [6.5378, -0.1728, 11.0094], [6.5233, -4.7145, 11.9309], [4.3482, -0.8312, 13.031], [12.9951, 2.1436, 13.9859], [6.5243, -1.4471, 15.0942]]}}}}, "for reference, copper's vacancy on (111), calculated alike": {"migration barrier, eV": {"r²SCAN": 0.74, "PBEsol": 0.75, "RPBE": 0.63}, "activation energy, with its formation, eV": {"r²SCAN": 1.61, "PBEsol": 1.68, "RPBE": 1.35}}, "doubts": ["In r²SCAN the Ru vacancy on (112) forms for under 0.15 eV, so in equilibrium this face wouldn't stay as it was cut.", "Some of these results are doubtful; see the notes after them."], "notes_on_the_results": {"doubts": ["The search found other magnetic states, lower by up to 0.07 eV in r²SCAN. Their energies are used, but their structures weren't relaxed again. r²SCAN tends to overstate metals' magnetism.", "In r²SCAN the Al adatom on (112) forms for under 0.15 eV, so in equilibrium this face wouldn't stay as it was cut.", "Among the single defects, which set the chemical potentials: The search found other magnetic states, lower by up to 0.53 eV in r²SCAN, 0.19 eV in PBEsol and 0.26 eV in RPBE. Their energies are used, but their structures weren't relaxed again. r²SCAN tends to overstate metals' magnetism."]}, "run_times": ["r²SCAN relaxation of the crystal, and its stresses in each functional, in the DFT code (5 atoms): 140 s on 16 vCPUs (AMD EPYC).", "r²SCAN relaxation of the clean face in the DFT code (23 atoms): 13 s on 16 vCPUs (AMD EPYC).", "r²SCAN relaxation, 6 runs (91 to 92 atoms): 9 to 15 s each on one H100.", "r²SCAN single point, with a search for lower electronic states, in the DFT code, 11 runs (91 to 92 atoms): 23 to 49 s each on one H100.", "PBEsol single point, with a search for lower electronic states, in the DFT code, 11 runs (91 to 92 atoms): 14 to 23 s each on one H100.", "RPBE single point, with a search for lower electronic states, in the DFT code, 11 runs (91 to 92 atoms): 14 to 20 s each on one H100.", "r²SCAN vibrations in the DFT code (92 atoms): 74 s on one H100.", "search for forms and paths on a learned potential, 2 runs (91 atoms): 701 to 735 s each on 16 vCPUs (AMD EPYC, Intel Xeon).", "r²SCAN single points on proposed structures in the DFT code, 5 runs (91 atoms): 14 to 22 s each on one H100.", "r²SCAN climbing-image elastic band in the DFT code, 6 runs (91 atoms): 30 to 63 s each on one H100.", "r²SCAN vibrations, for some of the atoms, in the DFT code, 10 runs (91 atoms): 112 to 129 s each on one H100."]}